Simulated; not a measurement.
{"formula": "Ba2YCu4O8", "space_group": "Cmmm", "property": "relaxed structure and ground state", "method": {"name": "r²SCANh", "program": "dft", "in_general": "The crystal is relaxed with density functional theory in a plane-wave PAW code, using r²SCANh, a hybrid of r²SCAN with a tenth of exact exchange, with spin. DFT starts from a learned potential's guess (PET-MAD or PET-OMat) where that lies near the starting structure, and from the starting structure too where the guess goes far. A few collinear magnetic orders are tried wherever a moment survives, and the relaxation keeps the starting symmetry unless such an order lowers it. All this is at 0 K, for perfectly ordered crystals, without zero-point energy, spin–orbit coupling, a Hubbard U or long-range dispersion forces. Here r²SCAN relaxes each crystal first and searches its magnetic orders. r²SCANh then relaxes it again on a coarser k-mesh, and its energy is corrected to the usual mesh by the change that r²SCAN shows between the two. That leaves an error of about 2 meV per atom in an insulator, and up to 20 in a metal. Where both functionals give a crystal no moments and a gap of over 0.15 eV, and r²SCAN shows that the coarser mesh displaces its structure, that is corrected in the same way."}, "notes": ["r²SCANh began from r²SCAN's result, and ran on a coarser k-mesh. Its energy is corrected to the usual mesh by the change that r²SCAN shows between the two, which in a metal leaves it uncertain by 5 to 20 meV per atom."], "structure": {"cell": {"a": 3.838, "b": 27.192, "c": 3.86}, "sites": [["Ba", "4i", 0, 0.1336, 0], ["Y", "2a", 0, 0, 0], ["Cu", "4j", 0, 0.2871, 0.5], ["Cu", "4j", 0, 0.4399, 0.5], ["O", "4i", 0, 0.4473, 0], ["O", "4j", 0, 0.0523, 0.5], ["O", "4j", 0, 0.2186, 0.5], ["O", "4j", 0, 0.3535, 0.5]], "relaxed_in": "r²SCANh", "starting_structure": "a measured one from the Crystallography Open Database", "before_relaxation": {"space_group": "Cmmm", "cell": {"a": 3.871, "b": 27.231, "c": 3.84}, "sites": [["Ba", "4i", 0, 0.135, 0], ["Y", "2a", 0, 0, 0], ["Cu", "4j", 0, 0.287, 0.5], ["Cu", "4j", 0, 0.4386, 0.5], ["O", "4i", 0, 0.4475, 0], ["O", "4j", 0, 0.0521, 0.5], ["O", "4j", 0, 0.2182, 0.5], ["O", "4j", 0, 0.3544, 0.5]]}}, "values": {"volume_Å3_per_atom": 13.43, "density_g_per_cm3": 6.15, "formation_energy_eV_per_atom": -1.894, "band_gap_eV": 0.0, "magnetic_order": "ferrimagnetic", "net_spin_moment_μB_per_formula_unit": 0.33, "largest_atomic_spin_moment_μB": 0.63}, "measured": ["Measured at 295 K: a = 3.871 Å, b = 27.231 Å and c = 3.840 Å (Lightfoot et al., Acta Crystallographica C, 1991; COD 1000031). The relaxed volume is 0.5% smaller. In the measured cell, the relaxed fractional coordinates put every atom within 0.04 Å of its measured place."], "notes_on_the_results": {"notes": ["Relaxed Ba₂YCu₄O₈: space group Cmmm, 15 atoms in the primitive cell, 13.43 Å³ per atom, 6.15 g/cm³", "Neighbours: Ba has 10 O at 2.74 to 3.01 Å. Y has 8 O at 2.40 Å [YO₈ cube]. Cu1 has 4 O (1 at 1.81, 1 at 1.86 and 2 at 1.93 Å) [CuO₄ square, angles 85 to 95°]. Cu2 has 5 O (2 at 1.93, 2 at 1.94 and 1 at 2.35 Å) [CuO₅ square pyramid]. O1 and O2 have 2 Cu at 1.93 to 1.94 Å (167 to 168° apart), 2 Y at 2.40 Å and 2 Ba at 2.92 to 2.93 Å. O3 has 3 Cu (1 at 1.86 and 2 at 1.93 Å) and 2 Ba at 3.01 Å. O4 has 2 Cu at 1.81 and 2.35 Å (180° apart) and 4 Ba at 2.74 Å. The shortest Cu–Cu distance is 2.78 Å, Y–Cu 3.17 Å, Ba–Cu 3.38 Å, Ba–Y 3.63 Å, Ba–Ba 3.84 Å and Y–Y 3.84 Å.", "Formation energy: −1.894 eV per atom, from bcc Ba (space group Im-3m), hcp Y (space group P6_3/mmc, ferromagnetic in the lowest state that our search found in r²SCANh, unlike the real metal; the moments lower it by about 75 meV per atom), fcc Cu (space group Fm-3m) and O₂ molecules.", "Magnetism: undecided, since r²SCANh can't rank its best parallel and opposed orders. The results here are for the one that is ferrimagnetic, with a net moment of 0.33 μB per formula unit (μ₀M = 0.019 T). Spins are parallel out to 3.27 Å, and opposed in all of the Cu2–Cu2 pairs at 3.84 Å and in all at 3.86 Å. That leaves out the Cu atoms with smaller moments. The pairs that O bridges at over 140° are Cu–O–Cu at 3.84 to 4.16 Å (167 to 180°), all opposed. The moments within atomic spheres, whose radii are about 0.4 of each atom's shortest bond and so grow with it, are Cu1 0.31 and −0.02; Cu2 ±0.63 μB. r²SCAN searched the magnetic orders from ten collinear starts, and its best with opposed spins was then relaxed in r²SCANh, as were parallel spins. In r²SCANh it lies 132 meV per magnetic atom below them, give or take 150 on these k-meshes, which is too little to rank them. The order that can't be ranked against this one has a net moment. In r²SCAN itself, the best order with opposed spins lies 40 meV per magnetic atom below parallel spins.", "This order shifts atoms by up to 0.02 Å, which is averaged out in the structure above. Before that averaging, half of Cu2 has 5 O (2 at 1.93, 2 at 1.94 and 1 at 2.37 Å) and half has 5 O (2 at 1.93, 2 at 1.94 and 1 at 2.33 Å).", "r²SCAN had relaxed the crystal to 13.43 Å³ per atom.", "Band gap (r²SCANh): none, so it is a metal. The run keeps the crystal's symmetry, so it would miss a gap that needs orbitals or charges to order."]}, "run_times": {"this_calculation": ["r²SCAN single point, 11 runs (15 atoms): from 12 s (60 k-points, spin-polarised) to 45 s (112 k-points, spin-polarised, light settings) on 4 vCPUs, summing to 4.6 min.", "r²SCAN single point, 17 runs (spin-polarised): from 9 s (15 atoms, 196 k-points, light settings) to 2.4 min (30 atoms, 243 k-points) on 16 vCPUs, summing to 10 min.", "r²SCAN relaxation, 3 runs (spin-polarised): from 14 s (15 atoms, 196 k-points, 5 steps) to 85 s (30 atoms, 242 k-points, 4 steps) on 16 vCPUs (AMD EPYC), summing to 2.0 min.", "r²SCAN single point (30 atoms, 60 k-points, spin-polarised, light settings): 2.4 min on 16 vCPUs (Intel Xeon).", "r²SCAN+U single point, 13 runs: from 9 s (15 atoms, 112 k-points, light settings) to 52 s (30 atoms, 16 k-points, spin-polarised, light settings) on 4 vCPUs (AMD EPYC), summing to 5.3 min.", "r²SCAN+U single point, 23 runs (spin-polarised): from 12 s (30 atoms, 60 k-points, light settings) to 1.9 min (30 atoms, 98 k-points, light settings) on 16 vCPUs, summing to 14 min.", "r²SCAN+U search for the lowest filling of the orbitals, 2 runs (spin-polarised, light settings): 37 s (30 atoms, 9 k-points) and 2.5 min (15 atoms, 20 k-points) on 4 vCPUs (AMD EPYC).", "r²SCANh single point, 5 runs (30 atoms, 30 k-points, spin-polarised): 4.3 to 35 min each on 32 vCPUs, summing to 76 min.", "r²SCANh single point, 2 runs (15 atoms, 60 k-points, spin-polarised): 5.3 to 6.1 min each on 16 vCPUs (Intel Xeon).", "PBEsol+U single point, 5 runs (spin-polarised): from 15 s (15 atoms, 20 k-points) to 27 s (30 atoms, 9 k-points) on 4 vCPUs (AMD EPYC), summing to 1.8 min.", "PBEsol+U search for the lowest filling of the orbitals, 2 runs (30 atoms, 9 k-points, spin-polarised, light settings): 50 s to 6.8 min each on 4 vCPUs (AMD EPYC).", "r²SCANh single point, with its SCF unconverged (30 atoms, 30 k-points, spin-polarised): 6.3 min on 32 vCPUs (Intel Xeon).", "r²SCANh relaxation (30 atoms, 30 k-points, spin-polarised, 7 steps): 81 min on 32 vCPUs (Intel Xeon).", "r²SCANh relaxation (15 atoms, 60 k-points, spin-polarised, 10 steps): 21 min on 16 vCPUs (AMD EPYC).", "Together these used 105 vCPU-hours."]}}